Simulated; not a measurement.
{"formula": "K2Pb2Se2S", "space_group": "C2/m", "property": "spin–orbit splittings at the band edges", "method": {"name": "r²SCAN with spin–orbit coupling", "program": "dft", "known_error": "In our tests on 11 semiconductors with no atom heavier than tellurium, r²SCAN's split-off energies were typically 5% under the measured ones (in Carrier and Wei, arXiv:cond-mat/0403409), while its gaps are usually too narrow, and its spin splittings have had only one test against measurement (Sakano et al., arXiv:1205.3005)."}, "notes": ["The bands, and so the gap, were made self-consistent with spin–orbit coupling, with no atom moved.", "The crystal has an inversion, which with time reversal keeps every level twofold, so no band's spins are split.", "Coordinates of k are in the reciprocal axes of the conventional cell.", "The remaining notes are on the crystal's structure and ground state.", "Without spin–orbit coupling, the gap in r²SCAN+rVV10 of a compound of Pb, Bi or Po can be far wider than the real one, as it is in PbTe and Bi₂Te₃.", "With spin–orbit coupling a gap in r²SCAN+rVV10 is usually too narrow, so it needn't be nearer the real one than the gap without."], "structure": {"cell": {"a": 14.773, "b": 4.448, "c": 7.643, "beta": 113.79}, "sites": [["K", "4i", 0.4708, 0, 0.2566], ["Pb", "4i", 0.2017, 0, 0.2529], ["Se", "4i", 0.1498, 0, 0.5643], ["S", "2a", 0, 0, 0]], "relaxed_in": "r²SCAN+rVV10", "starting_structure": "a calculated one from the Alexandria database"}, "values": {"r²SCAN_gap_without_the_coupling_eV": 0.95, "r²SCAN_gap_with_the_coupling_eV": 0.69, "valence_top_at": "near k = (0.99, 0.09, 0)", "conduction_bottom_at": "zone-boundary point k = (0, 0, 0.5)", "valence_spin_splitting_meV": 0, "valence_spin_splitting_coefficient_α_eV_Å": 0, "conduction_spin_splitting_meV": 0, "conduction_spin_splitting_coefficient_α_eV_Å": 0}, "ground_state": {"method": "r²SCAN+rVV10", "program": "dft", "energy_above_hull_meV_per_atom": 113, "magnetic_order": "none"}, "notes_on_the_results": {"notes": ["Without the coupling, neither edge is a threefold level that lies clear of the other bands, so no split-off energy is given."]}, "run_times": {"this_property": ["r²SCAN single point, 2 runs (7 atoms): 10 s (45 k-points) and 10 s (200 k-points) on 4 vCPUs.", "r²SCAN single point with band energies, 3 runs (7 atoms, 45 k-points): from 17 s (bands at 32 k-points) to 27 s (bands at 105 k-points) on 4 vCPUs (Intel Xeon), summing to 63 s.", "r²SCAN+SOC single point with band energies (7 atoms, 45 k-points, with a search for the band edges over many further k-points): 15 s on 16 vCPUs (Intel Xeon).", "Together these used 9.5 vCPU-minutes."]}}